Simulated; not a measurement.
{"formula": "Ba2ScGaTe5", "space_group": "Cmc2_1", "property": "band gap", "method": {"name": "HSE06, without phonons or spin–orbit coupling, but for the values that name the coupling", "program": "dft", "known_error": "In our tests on 150 semiconductors to which it gave 1 to 4 eV, HSE06 missed the measured gap by 0.3 eV on average, and was up to about 1 eV too narrow in ionic ones."}, "notes": ["The change that spin–orbit coupling makes to the gap is from HSE06 made self-consistent with it.", "In our tests on 16 gaps under 4 eV, HSE06 with the coupling was 0.2 eV narrower than measured on average, and it can be 1 eV narrower in an ionic crystal."], "structure": {"cell": {"a": 4.4, "b": 20.014, "c": 14.002}, "sites": [["Ba", "4a", 0, 0.1224, 0], ["Ba", "4a", 0, 0.1295, 0.3685], ["Sc", "4a", 0, 0.2066, 0.6647], ["Ga", "4a", 0, 0.4386, 0.2582], ["Te", "4a", 0, 0.0502, 0.6483], ["Te", "4a", 0, 0.2954, 0.0284], ["Te", "4a", 0, 0.3099, 0.3121], ["Te", "4a", 0, 0.348, 0.6825], ["Te", "4a", 0, 0.5011, 0.4187]], "relaxed_in": "r²SCAN+rVV10", "starting_structure": "a calculated one from the Alexandria database"}, "values": {"band_gap_eV": 1.19, "gap_type": "direct", "valence_top_at": "Γ", "conduction_bottom_at": "Γ", "least_direct_gap_eV": 1.19, "band_gap_with_spin_orbit_eV": 0.92, "least_direct_gap_with_spin_orbit_eV": 0.92}, "ground_state": {"method": "r²SCAN+rVV10", "program": "dft", "energy_above_hull_meV_per_atom": 6, "band_gap_eV": 0.82, "band_gap_with_spin_orbit_eV": 0.59, "magnetic_order": "none"}, "run_times": {"this_property": ["HSE06 single point with band energies (18 atoms, 24 k-points, bands at 2 k-points): 4.4 min on 32 vCPUs (AMD EPYC).", "HSE06 single point (18 atoms, 10 k-points): 2.6 min on 16 vCPUs (Intel Xeon).", "HSE06+SOC single point (18 atoms, 10 k-points): 9.7 min on 32 vCPUs (AMD EPYC).", "Together these used 8.2 vCPU-hours."]}}